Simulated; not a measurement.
{"formula": "V5W4Zn", "space_group": "P4/mmm", "property": "Bader charges", "method": {"name": "r²SCAN, with Bader's analysis of the density", "program": "our DFT code", "known_error": "In our tests on over 100 crystals, our DFT code's and VASP's mean charges of an element differed by 0.01 e in the median, and by about 0.3 e at most, in perchlorates, where our DFT code's match a calculation with all the electrons."}, "notes": ["A Bader charge is not an oxidation state: in a salt it's usually smaller, and in an alloy it also counts how the atoms share the space.", "Our own script averages the atoms' charges, and gives any maximum of the density on a bond between two like atoms of a non-metal or metalloid to those atoms.", "Electrons between the atoms, as in an electride, count as an atom's unless the density has a maximum there.", "The values leave out spin–orbit coupling."], "caution": "The crystal's structure or ground state is in some doubt; see the notes after the results.", "structure": {"cell": {"a": 3.085, "c": 15.047}, "sites": [["V", "1a", 0, 0, 0], ["V", "2g", 0, 0, 0.2035], ["V", "2g", 0, 0, 0.4012], ["W", "2h", 0.5, 0.5, 0.1012], ["W", "2h", 0.5, 0.5, 0.3053], ["Zn", "1d", 0.5, 0.5, 0.5]], "relaxed_in": "r²SCAN", "starting_structure": "a calculated one from the Alexandria database"}, "values": {"mean_charges_e": {"V": 0.75, "W": -0.77, "Zn": -0.69}, "mean_basin_volumes_Å3": {"V": 10.5, "W": 18.9, "Zn": 15.3}}, "ground_state": {"method": "r²SCAN", "program": "our DFT code", "energy_above_hull_meV_per_atom": 34, "magnetic_order": "antiferromagnetic"}, "notes_on_the_results": {"notes": ["The remaining notes are on the crystal's structure and ground state.", "DFT often gives a metal weak moments that the real one lacks, so this one's may not be real."]}, "run_times": {"this_property": ["Our DFT code, r²SCAN single point with Bader charges (10 atoms, 676 k-points, spin-polarised): 58 s on 16 vCPUs (AMD EPYC)."]}}